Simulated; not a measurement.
{"material": "amorphous SiO₂/largely crystalline HfO₂ with an oxide layer of 75% Al and 25% Zr", "family": "dipole layers between amorphous silica and largely crystalline hafnia", "design": {"dopant": "Al", "codopant": "Zr", "share": 25}, "added_cations_1e14_per_cm2": {"Al": 5.44, "Zr": 1.81}, "method": "Learned potentials made this structure. NEP89 quenched the two films, and PET-MAD relaxed them, and then, with every mass set to 25 u, melted the middle of the stack at 5000 K, held it at 3200 K for 4.5 ps, cooled it to 1400 K in 9 ps and then to 100 K, and relaxed it. r²SCAN at 500 eV (PAW, Γ point, dipole correction) then relaxed it for up to 12 steps, towards 0.12 eV/Å. Atoms tagged 0 stayed where the potentials put them, and those tagged 2 moved as one body. The undoped stacks' and crystalline oxides' values were calculated beforehand in the DFT code, with the same PAW files. A threshold shift is the vacuum step of a blank, which is the same stack with a layer of HfO₂, less this stack's.", "check_against_measurements": "This method missed its check: for six elements, differences between mean shifts were 0.32 V off, where 0.25 was allowed and predicting no change gives 0.44. That supports a large change's direction, and not its size. The other quantities are unchecked. Measured with Al alone, in other stacks: +40 mV for each 10¹⁴/cm² (Suarez-Segovia et al., IEEE Electron Device Letters), and +0.12 V for 0.56 nm of its oxide (Zheng et al., IEEE Transactions on Electron Devices, 2022). No measured shift was compared for Zr.", "limits": "There is no silicon channel, gate metal or fixed charge, and the layer was put at the interface by hand. The potentials have no explicit long-range electrostatics. PET-MAD's energies favour large dipoles more than r²SCAN's do, so it probably exaggerates differences between layers. The slab's free faces can set its gap. The melt's height is fixed by an assumed volume for each oxide, which the added thickness mostly repeats.", "note": "This is one small glass. Its step scatters from glass to glass by 0.6 to 1.2 V, depending on the layer, so only the mean of many is a prediction. A state's shares are as the DFT code divides it among the atoms, and another division would give other shares.", "zero_of_the_shifts": "The blank only adds HfO₂ to HfO₂, which should shift nothing, yet its vacuum step lies 0.26 ± 0.05 V from that of the stack with no layer, for an unknown cause. So the zero of these shifts is unsure by about that much, and those from the blank were mostly more negative than the measured ones.", "threshold_shift_of_all_cells_V": {"mean": 0.137, "standard_error": 0.077, "cells": 126, "mean_from_the_stack_with_no_layer": 0.397}, "r2SCAN": {"vacuum_step_hafnia_less_silica_eV": -2.459, "slab_gap_eV": 3.869, "highest_filled_state_shares": {"Si": 0.03, "O": 0.96, "Hf": 0.0, "Al": 0.0, "Zr": 0.0}, "lowest_empty_state_shares": {"Si": 0.01, "O": 0.41, "Hf": 0.52, "Al": 0.0, "Zr": 0.07}, "threshold_shift_V": 0.676, "largest_force_left_eV_per_angstrom": 0.106, "dopants": {"Al": {"effective_coordination_number": 4.37, "oxygen_bond_angstrom": 1.815, "share_of_its_oxygens_on_Si": 0.4, "share_of_its_oxygens_on_Hf": 0.72}, "Zr": {"effective_coordination_number": 5.78, "oxygen_bond_angstrom": 2.121, "share_of_its_oxygens_on_Si": 0.08, "share_of_its_oxygens_on_Hf": 1.0}}, "Si_O_Si_bridges": 41, "oxygens_on_one_Si": 14, "O_O_bonds": 0}, "structure_from_the_learned_potentials": {"cell_angstrom": [10.5, 10.5, 29.0], "elements": "Si Si Si O O Si O Si O O O O O Si O Si O Si O O O Si O O Si O O O O O Si Si Si O Si Si O Si O O O O Si O Si O O O O O Si Si O O O Si Si O O O Si O O Si O O O O O O O O O O Hf O Hf Hf Hf O O Hf O O O O O O Hf Hf O Hf Hf O O Hf Hf O O Hf Hf Hf O O O Hf O Hf O Hf Hf O O O O O Hf O O Hf O O O O O O O O O O Hf O O O O O Hf O O Hf O O O Hf O O Al O O O O Al Al O Zr O Al O O O Al Zr O O Al", "tags": "011111111000010101011101111100100011001111100111110000000001000010010111211122221121122112212122121221212111221211121122111121211211222121222221111111111111111111111", "positions_angstrom": [[6.223, 4.49, 6.712], [6.343, 4.252, 9.813], [8.579, 2.688, 10.796], [3.966, 2.88, 12.722], [6.818, 8.387, 13.03], [1.807, 5.244, 10.798], [0.886, 5.041, 9.478], [1.516, 0.363, 14.504], [0.064, 8.668, 11.438], [4.187, 0.811, 6.061], [7.568, 8.087, 6.163], [6.368, 3.982, 8.239], [7.666, 4.291, 5.964], [3.873, 3.591, 14.202], [9.73, 7.758, 7.644], [3.993, 2.859, 11.096], [4.166, 2.169, 8.255], [6.238, 9.868, 12.5], [9.373, 4.705, 7.898], [2.311, 3.718, 14.619], [0.521, 1.377, 13.737], [3.994, 6.737, 14.493], [4.89, 8.663, 6.516], [1.128, 0.698, 19.958], [7.684, 7.06, 12.446], [5.639, 5.684, 9.946], [7.481, 7.232, 10.867], [6.909, 10.19, 11.073], [3.679, 10.112, 8.354], [10.27, 10.38, 7.371], [7.446, 0.104, 9.558], [9.988, 9.17, 8.385], [6.169, 7.696, 6.972], [6.127, 0.39, 8.536], [6.094, 7.205, 10.012], [3.852, 8.472, 11.843], [9.416, 6.224, 5.614], [9.2, 7.764, 6.109], [10.033, 3.105, 10.257], [2.58, 9.195, 11.187], [2.665, 6.868, 15.419], [9.208, 7.145, 13.033], [1.348, 8.396, 10.504], [8.571, 9.499, 9.062], [10.389, 3.931, 8.91], [4.879, 7.976, 10.694], [8.082, 1.559, 9.732], [7.786, 4.093, 10.508], [2.026, 6.875, 10.557], [5.214, 7.566, 15.163], [9.216, 4.729, 6.268], [3.746, 9.859, 6.734], [6.428, 7.874, 8.595], [5.076, 3.48, 6.106], [2.205, 9.547, 6.194], [0.645, 10.102, 6.038], [0.906, 2.618, 6.369], [0.977, 9.071, 9.005], [0.717, 1.18, 5.566], [5.49, 3.21, 10.647], [3.995, 2.358, 6.635], [5.842, 6.102, 6.673], [2.51, 2.918, 6.243], [4.596, 0.791, 9.017], [4.014, 1.278, 10.509], [0.59, 2.769, 7.989], [10.373, 3.712, 5.692], [0.864, 9.384, 14.154], [10.183, 8.895, 5.343], [7.229, 5.711, 13.176], [4.645, 9.747, 12.447], [4.433, 5.136, 14.35], [9.828, 4.712, 21.835], [8.816, 9.478, 14.186], [4.692, 5.187, 18.33], [8.651, 1.55, 15.217], [1.079, 0.577, 22.128], [6.328, 8.486, 23.225], [2.824, 3.239, 23.227], [6.328, 9.96, 21.836], [4.682, 0.954, 19.95], [9.735, 2.077, 19.397], [6.328, 1.987, 21.642], [2.813, 6.036, 17.956], [6.283, 3.812, 18.025], [4.576, 1.943, 23.6], [1.078, 1.948, 23.6], [3.208, 8.966, 18.496], [9.659, 10.15, 15.832], [9.828, 3.241, 23.227], [2.829, 9.962, 21.841], [2.547, 7.283, 19.569], [6.325, 3.238, 23.227], [6.465, 6.261, 18.078], [1.078, 7.196, 23.601], [9.831, 8.49, 23.229], [6.814, 8.764, 15.232], [2.828, 1.99, 21.642], [0.832, 8.369, 19.267], [4.578, 0.576, 22.127], [4.576, 5.824, 22.12], [6.739, 7.51, 19.594], [6.331, 7.236, 21.638], [4.231, 3.57, 19.41], [8.074, 1.943, 23.598], [4.685, 10.378, 18.075], [4.899, 2.554, 15.09], [2.636, 2.244, 19.558], [8.079, 7.193, 23.594], [1.077, 5.829, 22.124], [6.325, 2.356, 19.558], [1.074, 4.39, 23.654], [6.367, 1.312, 17.828], [7.946, 0.792, 19.909], [0.932, 3.136, 19.183], [4.576, 4.384, 23.648], [8.63, 5.624, 14.633], [9.762, 0.312, 18.118], [9.834, 1.992, 21.643], [2.829, 8.488, 23.227], [0.999, 6.099, 20.099], [7.9, 9.711, 16.765], [1.054, 0.487, 16.124], [6.22, 9.263, 18.82], [8.076, 4.385, 23.649], [8.13, 3.432, 19.845], [9.83, 9.962, 21.84], [8.235, 6.074, 20.002], [9.786, 3.898, 13.975], [6.327, 4.71, 21.835], [1.067, 6.739, 16.608], [2.912, 1.02, 17.991], [4.579, 7.191, 23.594], [2.827, 7.239, 21.64], [9.838, 7.242, 21.641], [4.604, 6.383, 19.926], [8.077, 5.824, 22.122], [8.558, 8.427, 19.334], [2.825, 4.712, 21.838], [8.078, 0.574, 22.127], [4.58, 9.633, 23.652], [8.076, 9.634, 23.653], [1.08, 9.638, 23.657], [8.213, 4.861, 18.24], [8.878, 2.89, 17.64], [7.982, 7.238, 15.567], [0.94, 4.565, 13.916], [8.552, 2.106, 12.275], [1.245, 5.077, 12.29], [7.759, 4.482, 16.056], [5.114, 10.205, 16.129], [9.938, 7.148, 19.631], [8.067, 9.99, 18.573], [0.371, 8.592, 16.732], [1.301, 10.07, 18.135], [9.891, 6.087, 17.962], [9.493, 2.195, 13.726], [6.298, 0.208, 13.908], [3.665, 7.347, 12.996], [2.988, 4.07, 10.613], [4.726, 0.763, 14.741], [7.33, 2.532, 16.379], [3.072, 0.533, 14.328], [0.224, 5.858, 15.075], [10.095, 8.715, 13.112]]}, "structure_after_r2SCAN": {"cell_angstrom": [10.5, 10.5, 29.0], "elements": "Si Si Si O O Si O Si O O O O O Si O Si O Si O O O Si O O Si O O O O O Si Si Si O Si Si O Si O O O O Si O Si O O O O O Si Si O O O Si Si O O O Si O O Si O O O O O O O O O O Hf O Hf Hf Hf O O Hf O O O O O O Hf Hf O Hf Hf O O Hf Hf O O Hf Hf Hf O O O Hf O Hf O Hf Hf O O O O O Hf O O Hf O O O O O O O O O O Hf O O O O O Hf O O Hf O O O Hf O O Al O O O O Al Al O Zr O Al O O O Al Zr O O Al", "tags": "011111111000010101011101111100100011001111100111110000000001000010010111211122221121122112212122121221212111221211121122111121211211222121222221111111111111111111111", "positions_angstrom": [[6.223, 4.49, 6.712], [6.36, 4.256, 9.807], [8.589, 2.69, 10.748], [3.998, 2.922, 12.674], [6.905, 8.391, 12.952], [1.884, 5.25, 10.726], [0.896, 5.043, 9.463], [1.627, 0.412, 14.347], [0.124, 8.647, 11.377], [4.187, 0.811, 6.061], [7.568, 8.087, 6.163], [6.368, 3.982, 8.239], [7.666, 4.291, 5.964], [3.967, 3.594, 14.161], [9.73, 7.758, 7.644], [4.023, 2.857, 11.049], [4.166, 2.169, 8.255], [6.315, 9.88, 12.441], [9.373, 4.705, 7.898], [2.415, 3.737, 14.621], [0.655, 1.425, 13.557], [4.131, 6.734, 14.409], [4.89, 8.663, 6.516], [1.316, 0.722, 19.751], [7.759, 7.062, 12.355], [5.645, 5.68, 9.991], [7.547, 7.225, 10.788], [6.943, 10.215, 11.02], [3.679, 10.112, 8.354], [10.27, 10.38, 7.371], [7.461, 0.126, 9.51], [9.988, 9.17, 8.385], [6.169, 7.696, 6.972], [6.127, 0.39, 8.536], [6.125, 7.195, 9.994], [3.924, 8.479, 11.812], [9.416, 6.224, 5.614], [9.2, 7.764, 6.109], [10.056, 3.113, 10.264], [2.631, 9.184, 11.187], [2.786, 6.926, 15.287], [9.285, 7.143, 12.934], [1.414, 8.388, 10.458], [8.571, 9.499, 9.062], [10.389, 3.931, 8.91], [4.947, 8.033, 10.654], [8.102, 1.585, 9.661], [7.808, 4.105, 10.492], [2.109, 6.879, 10.473], [5.354, 7.542, 15.09], [9.216, 4.729, 6.268], [3.746, 9.859, 6.734], [6.428, 7.874, 8.595], [5.076, 3.48, 6.106], [2.205, 9.547, 6.194], [0.645, 10.102, 6.038], [0.906, 2.618, 6.369], [0.977, 9.071, 9.005], [0.717, 1.18, 5.566], [5.532, 3.182, 10.627], [3.995, 2.358, 6.635], [5.842, 6.102, 6.673], [2.51, 2.918, 6.243], [4.596, 0.791, 9.017], [4.03, 1.266, 10.512], [0.59, 2.769, 7.989], [10.373, 3.712, 5.692], [0.947, 9.44, 14.025], [10.183, 8.895, 5.343], [7.298, 5.719, 13.092], [4.719, 9.728, 12.477], [4.55, 5.126, 14.341], [10.004, 4.762, 21.614], [8.902, 9.462, 14.079], [4.845, 5.21, 18.088], [8.797, 1.559, 15.077], [1.255, 0.627, 21.907], [6.504, 8.536, 23.004], [3.0, 3.289, 23.006], [6.504, 10.009, 21.615], [4.84, 0.994, 19.75], [9.887, 2.117, 19.168], [6.503, 2.037, 21.421], [2.98, 6.058, 17.757], [6.438, 3.825, 17.827], [4.752, 1.992, 23.379], [1.253, 1.997, 23.379], [3.372, 8.993, 18.313], [9.787, 10.185, 15.683], [10.003, 3.291, 23.006], [3.005, 10.012, 21.62], [2.723, 7.305, 19.356], [6.5, 3.288, 23.006], [6.621, 6.273, 17.86], [1.254, 7.245, 23.38], [10.006, 8.54, 23.008], [6.959, 8.741, 15.131], [3.004, 2.04, 21.421], [1.002, 8.38, 19.038], [4.753, 0.626, 21.906], [4.751, 5.874, 21.9], [6.895, 7.512, 19.374], [6.506, 7.286, 21.417], [4.384, 3.6, 19.186], [8.249, 1.993, 23.377], [4.838, 10.392, 17.898], [5.02, 2.549, 15.001], [2.796, 2.272, 19.33], [8.254, 7.243, 23.373], [1.253, 5.879, 21.903], [6.471, 2.398, 19.348], [1.249, 4.44, 23.433], [6.519, 1.332, 17.635], [8.112, 0.818, 19.71], [1.089, 3.159, 18.978], [4.752, 4.434, 23.427], [8.759, 5.637, 14.487], [9.918, 0.326, 17.944], [10.009, 2.042, 21.423], [3.004, 8.538, 23.006], [1.169, 6.133, 19.881], [8.037, 9.733, 16.626], [1.174, 0.55, 15.966], [6.377, 9.285, 18.663], [8.252, 4.435, 23.429], [8.283, 3.464, 19.646], [10.006, 10.012, 21.619], [8.396, 6.099, 19.792], [9.907, 3.907, 13.857], [6.502, 4.759, 21.614], [1.194, 6.778, 16.457], [3.084, 1.046, 17.776], [4.755, 7.241, 23.373], [3.002, 7.289, 21.419], [10.014, 7.291, 21.42], [4.779, 6.392, 19.708], [8.252, 5.874, 21.902], [8.72, 8.441, 19.138], [3.0, 4.762, 21.618], [8.253, 0.624, 21.906], [4.756, 9.682, 23.431], [8.252, 9.684, 23.432], [1.256, 9.688, 23.436], [8.366, 4.878, 18.026], [9.022, 2.908, 17.441], [8.128, 7.225, 15.481], [1.065, 4.567, 13.848], [8.565, 2.092, 12.223], [1.39, 5.093, 12.243], [7.881, 4.484, 15.886], [5.24, 10.18, 15.967], [10.101, 7.174, 19.416], [8.228, 10.005, 18.411], [0.517, 8.634, 16.546], [1.465, 10.101, 17.927], [10.037, 6.109, 17.774], [9.611, 2.208, 13.587], [6.438, 0.268, 13.801], [3.798, 7.294, 12.906], [3.044, 4.064, 10.521], [4.846, 0.757, 14.597], [7.434, 2.545, 16.177], [3.183, 0.574, 14.211], [0.348, 5.888, 14.94], [10.175, 8.709, 13.03]]}, "run_times": ["melt and quench of 2 cells with the learned potential PET-MAD, 64 runs (165 atoms): 2,112 to 6,407 s each on 4 vCPUs (AMD EPYC, Intel Xeon).", "r²SCAN relaxation, 128 runs (165 atoms): 99 to 1,020 s each on 16 vCPUs (AMD EPYC, Intel Xeon).", "HSE06 single point, 3 runs (165 atoms): 383 to 416 s each on 16 vCPUs (AMD EPYC)."]}